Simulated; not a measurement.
{"formula": "BaSr3Ti4O12", "space_group": "P4/mmm", "property": "effective masses", "method": {"name": "r²SCAN without spin–orbit coupling or phonons, as the bare bands' conductivity masses, averaged over each edge's carriers at 300 K", "program": "The DFT code and BoltzTraP2 26.3.1", "known_error": "In our tests against HSE06 with spin–orbit coupling, r²SCAN's mean masses were 8% off for the electrons of 12 semiconductors and 13% off for the holes of nine, which were mostly too light."}, "notes": ["A carrier's mass is the harmonic mean over directions.", "The distance to the next band is the least at one k-point, among the states within 0.1 eV of the edge.", "The calculated cell is nearly 4 copies of a smaller one. That folds the bands, so the next band can be the same one, brought from another wavevector.", "The remaining notes are on the crystal's structure and ground state.", "The gap in r²SCAN is typically 20 to 30% too narrow, by our tests."], "structure": {"cell": {"a": 3.929, "c": 15.716}, "sites": [["Ba", "1a", 0, 0, 0], ["Sr", "1b", 0, 0, 0.5], ["Sr", "2g", 0, 0, 0.2524], ["Ti", "2h", 0.5, 0.5, 0.1288], ["Ti", "2h", 0.5, 0.5, 0.3762], ["O", "1c", 0.5, 0.5, 0], ["O", "1d", 0.5, 0.5, 0.5], ["O", "2h", 0.5, 0.5, 0.2522], ["O", "4i", 0, 0.5, 0.1305], ["O", "4i", 0, 0.5, 0.3762]], "relaxed_in": "r²SCAN", "starting_structure": "a calculated one from the Materials Project"}, "values": {"electron_mass_mₑ": 0.71, "electron_masses_by_direction_mₑ": {"in the ab plane": 0.68, "along c": 0.78}, "electron_density_of_states_mass_mₑ": 2.3, "effective_density_of_conduction_states_at_300_K_per_cm3": 8.5e+19, "distance_to_the_next_conduction_band_eV": 0.0, "hole_mass_mₑ": 2.0, "hole_masses_by_direction_mₑ": {"in the ab plane": 1.9, "along c": 2.4}, "hole_density_of_states_mass_mₑ": 5.1, "effective_density_of_valence_states_at_300_K_per_cm3": 2.9e+20, "distance_to_the_next_valence_band_eV": 0.0}, "ground_state": {"method": "r²SCAN", "program": "dft", "energy_above_hull_meV_per_atom": 4, "magnetic_order": "none"}, "notes_on_the_results": {"notes": ["Three bands meet at the conduction bottom."]}, "run_times": {"this_property": ["r²SCAN single point with band energies (20 atoms, 32 k-points, bands at 40 k-points): 15 s on 4 vCPUs (AMD EPYC).", "r²SCAN single point with band energies, 5 runs (20 atoms, 32 k-points): from 12 s (bands at 197 k-points) to 17 s (bands at 320 k-points) on 16 vCPUs (AMD EPYC), summing to 72 s.", "BoltzTraP2, band interpolation and Boltzmann transport (20 atoms, 16 bands, 611 irreducible k-points): 17 s on 4 vCPUs (Intel Xeon).", "Together these used 21 vCPU-minutes."]}}